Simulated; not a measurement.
{"formula": "MgF2", "space_group": "P4_2/mnm", "property": "the elastic constants, and the bulk, shear and Young's moduli, in a hybrid", "method": {"name": "small strains in a hybrid, starting from the crystal as relaxed in r²SCANh", "program": "dft", "run_in": "r²SCANh", "as_run": ["The DFT code strained the relaxed crystal in r²SCANh. Its stresses are corrected for a coarse k-mesh by runs of r²SCAN."], "in_general": "The crystal is strained slightly along each independent direction, in the hybrid that relaxed it and its own magnetic order. Each cell's atoms are relaxed on a coarse k-mesh, and r²SCAN's change of stress on a fine one corrects for that, except in a magnetic or correlated insulator, or where a strain nearly closes r²SCAN's gap. The moduli are Hill's means at 0 K. The DFT code relaxes the crystal and each strained cell's atoms, and gives the stresses. Our own scripts combine them and fit the constants."}, "notes": ["The DFT code strained the relaxed crystal in r²SCANh. Its stresses are corrected for a coarse k-mesh by runs of r²SCAN."], "structure": {"cell": {"a": 4.609, "c": 3.038}, "sites": [["Mg", "2a", 0, 0, 0], ["F", "4f", 0.303, 0.303, 0]], "relaxed_in": "r²SCANh", "starting_structure": "a measured one from the Crystallography Open Database"}, "values": {"bulk_modulus_in_GPa": 107, "shear_modulus_in_GPa": 56, "Young's_modulus_in_GPa": 143}, "notes_on_the_results": {"notes": ["Elastic constants in GPa (atoms relaxed under strains of about 1%, x along a and y in the plane of a and b): C₁₁ = 146, C₁₂ = 97.8, C₁₃ = 66.6, C₃₃ = 212, C₄₄ = 57.5, C₆₆ = 104.", "A polycrystal, by Hill's mean: bulk modulus 107 GPa, shear modulus 55.8 GPa, Young's modulus 143 GPa, Poisson's ratio 0.28.", "Held at the hybrid's lattice and not its own, and with its atoms relaxed, r²SCAN gives a bulk modulus of 109 GPa and a shear modulus of 55.4 GPa."]}, "run_times": {"this_calculation": ["r²SCAN relaxation in a fixed cell for the elastic constants, 5 runs (6 atoms, 300 k-points): from 7 s (3 steps) to 12 s (4 steps) on 4 vCPUs (AMD EPYC), summing to 49 s.", "r²SCANh relaxation in a fixed cell for the elastic constants, 4 runs (6 atoms, 54 k-points): from 6 s (1 step) to 15 s (2 steps) on 16 vCPUs (AMD EPYC), summing to 41 s.", "r²SCAN single point for the elastic constants, 8 runs (6 atoms): from 1 s (54 k-points) to 3 s (300 k-points) on 4 vCPUs (AMD EPYC), summing to 13 s.", "Together these used 15 vCPU-minutes."]}}